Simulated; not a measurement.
{"formula": "Ta4Mo3Cr", "space_group": "P4/mmm", "property": "plasma frequency and Fermi velocity", "method": {"name": "r²SCAN", "program": "The DFT code and BoltzTraP2 26.3.1", "known_error": "In our tests on 28 metals, its plasma frequencies missed the measured ones by 13% in the median and were mostly too high, most of all in the magnets Fe and FeSn, at 1.7 and 2.6 times the measured."}, "notes": ["BoltzTraP2 interpolated the bands from 363 irreducible k-points. The sums over the Fermi surface are at 300 K, without spin–orbit coupling. The plasma frequency is Drude's, unscreened. All electrons are taken to have one mean free path λ, which isn't calculated. Correlations that make electrons heavier are left out.", "These are the figures of the magnetic order that is given, and can change much with that order.", "The remaining notes are on the crystal's structure and ground state.", "r²SCAN puts the magnetic metals Cr, Fe and Co too low in energy beside many of their compounds, so one that has been made can seem unstable, most of all where that element is among its competing phases.", "r²SCAN can give a metal moments that are too large, or that the real one lacks, and can choose the wrong order."], "caution": "The crystal's structure or ground state is in some doubt; see the notes after the results.", "values": {"plasma_frequency_eV": 6.45, "rms_fermi_velocity_1e5_m_per_s": 5.96, "resistivity_times_mean_free_path_1e-16_ohm_m2": 7.74, "lowest_plasma_frequency_eV": 5.14, "highest_plasma_frequency_eV": 7.02, "resistivity_times_mean_free_path_along_best_axis_1e-16_ohm_m2": 6.53, "resistivity_times_mean_free_path_along_worst_axis_1e-16_ohm_m2": 12.3, "spin_polarisation_of_current_percent": 1}, "structure": {"cell": {"a": 3.191, "c": 12.742}, "sites": [["Ta", "2g", 0, 0, 0.127], ["Ta", "2g", 0, 0, 0.3799], ["Mo", "1c", 0.5, 0.5, 0], ["Mo", "2h", 0.5, 0.5, 0.2542], ["Cr", "1d", 0.5, 0.5, 0.5]], "relaxed_in": "r²SCAN", "starting_structure": "a calculated one from the Alexandria database"}, "ground_state": {"method": "r²SCAN", "program": "dft", "energy_above_hull_meV_per_atom": 49, "magnetic_order": "ferromagnetic", "kind_of_order_is_decided_in_this_method": false}, "notes_on_the_results": {"notes": ["The plasma frequency is 7.02 eV in the ab plane and 5.14 along c, with a root mean square of 6.45.", "The resistivity times λ is 6.53 × 10⁻¹⁶ Ω m² in the ab plane and 12.3 along c, with a harmonic mean of 7.74.", "The mean plasma frequency is 4.59 eV for the majority spin and 4.54 eV for the minority spin, which add in squares. In these sums the two spins have 0.29 and 0.43 states per eV and atom, with root-mean-square velocities of 6.66 and 5.44 × 10⁵ m/s. With one relaxation time, the current's spin polarisation is 1%, in favour of the majority spin.", "The remaining notes are on the crystal's structure and ground state.", "The magnetic order is undecided, since the lowest states are too close to rank with confidence."]}, "run_times": {"this_property": ["r²SCAN single point with band energies, 5 runs (8 atoms, 1,024 k-points, spin-polarised): from 15 s (bands at 72 k-points) to 36 s (bands at 363 k-points) on 16 vCPUs (AMD EPYC), summing to 2.1 min.", "BoltzTraP2, band interpolation and Boltzmann transport, 3 runs (8 atoms, 21 bands): from 14 s (180 irreducible k-points) to 20 s (72 irreducible k-points) on 4 vCPUs (Intel Xeon), summing to 50 s.", "Together these used 37 vCPU-minutes."]}}